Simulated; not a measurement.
{"formula": "BaRhAs", "space_group": "P2_13", "property": "Bader charges", "method": {"name": "r²SCAN+rVV10, with Bader's analysis of the density", "program": "our DFT code", "known_error": "In our tests on over 100 crystals, our DFT code's and VASP's mean charges of an element differed by 0.01 e in the median, and by about 0.3 e at most, in perchlorates, where our DFT code's match a calculation with all the electrons."}, "notes": ["A Bader charge is not an oxidation state: in a salt it's usually smaller, and in an alloy it also counts how the atoms share the space.", "Our own script averages the atoms' charges, and gives any maximum of the density on a bond between two like atoms of a non-metal or metalloid to those atoms.", "Electrons between the atoms, as in an electride, count as an atom's unless the density has a maximum there."], "values": {"mean_charges_e": {"Ba": 1.25, "Rh": -0.67, "As": -0.58}, "mean_basin_volumes_Å3": {"Ba": 26.6, "Rh": 23.4, "As": 23.9}}, "structure": {"cell": {"a": 6.658}, "sites": [["Ba", "4a", 0.1151, 0.1151, 0.1151], ["Rh", "4a", 0.8437, 0.8437, 0.8437], ["As", "4a", 0.4078, 0.4078, 0.4078]], "relaxed_in": "r²SCAN+rVV10", "starting_structure": "a calculated one, made by putting other elements into a structure from the Materials Project or the Crystallography Open Database and relaxing it with the learned potential PET-OMat"}, "ground_state": {"method": "r²SCAN+rVV10", "program": "our DFT code", "energy_above_hull_meV_per_atom": 0, "magnetic_order": "none"}, "run_times": {"this_property": ["Our DFT code, r²SCAN+rVV10 single point with Bader charges (12 atoms, 432 k-points): 17 s on 16 vCPUs (AMD EPYC)."]}}